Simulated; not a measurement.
{"formula": "La5Si3", "space_group": "I4/mcm", "property": "relaxed structure and ground state", "method": {"name": "PBEsol", "program": "VASP 6.6.1", "in_general": "The crystal is relaxed with density functional theory in VASP, a plane-wave PAW code, using PBEsol, a GGA functional, with spin. DFT starts from a learned potential's guess (PET-MAD or PET-OMat) where that lies near the starting structure, and from the starting structure too where the guess goes far. A few collinear magnetic orders are tried wherever a moment survives, and the relaxation keeps the starting symmetry unless such an order lowers it. All this is at 0 K, for perfectly ordered crystals, without zero-point energy, spin–orbit coupling, a Hubbard U or long-range dispersion forces. VASP gives the energies, forces and stresses, and our own optimiser moves the atoms and the cell, with the stress corrected for the finite cutoff."}, "values": {"volume_Å3_per_atom": 26.59, "density_g_per_cm3": 6.08, "formation_energy_eV_per_atom": -0.635, "band_gap_eV": 0.0, "magnetic_order": "none"}, "structure": {"cell": {"a": 7.921, "c": 13.562}, "sites": [["La", "4c", 0, 0, 0], ["La", "16l", 0.1799, 0.6799, 0.1487], ["Si", "4a", 0, 0, 0.25], ["Si", "8h", 0.3876, 0.8876, 0]], "relaxed_in": "PBEsol", "starting_structure": "a measured one from the Crystallography Open Database", "before_relaxation": {"space_group": "I4/mcm", "cell": {"a": 7.976, "c": 14.107}, "sites": [["La", "4c", 0, 0, 0], ["La", "16l", 0.1769, 0.6769, 0.1466], ["Si", "4a", 0, 0, 0.25], ["Si", "8h", 0.3865, 0.8865, 0]]}}, "measured": ["Measured at an unlisted temperature: a = 7.976 Å and c = 14.107 Å (Gout et al., Journal of Alloys and Compounds 338, 153, 2002; COD 1531377). The relaxed volume is 5.2% smaller. In the measured cell, the relaxed fractional coordinates put every atom within 0.05 Å of its measured place."], "notes_on_the_results": {"notes": ["Relaxed La₅Si₃: space group I4/mcm, 16 atoms in the primitive cell, 26.59 Å³ per atom, 6.08 g/cm³", "Neighbours: La1 has 6 Si (4 at 3.20 and 2 at 3.39 Å) and 8 La at 3.54 Å. La2 has 5 Si (1 at 3.08, 2 at 3.12 and 2 at 3.22 Å) and 11 La at 3.16 to 4.11 Å. Si1 has 10 La (8 at 3.22 and 2 at 3.39 Å). Si2 has 1 Si at 2.52 Å and 8 La (2 at 3.08, 4 at 3.12 and 2 at 3.20 Å).", "Formation energy: −0.635 eV per atom, from double hcp La (space group P6_3/mmc) and Si (space group Fd-3m).", "Magnetism: no moments. No lower state came from starting with parallel or opposed spins.", "Band gap (PBEsol): none, so it is a metal. The density of states at the Fermi level, averaged over about 0.1 eV, is 0.97 per eV per atom."]}, "run_times": {"this_calculation": ["VASP, PBEsol single point, 10 runs: from 45 s (16 atoms, 75 k-points, light settings) to 6.7 min (32 atoms, 32 k-points, spin-polarised, light settings) on 32 vCPUs, summing to 20 min.", "The learned potential PET-OMat, finite-difference Hessian to precondition DFT's relaxation (16 atoms): 8 s on 4 vCPUs (Intel Xeon).", "VASP, PBEsol relaxation (16 atoms, 75 k-points, 4 steps): 4.0 min on 32 vCPUs (AMD EPYC).", "VASP, PBEsol single point with band energies (16 atoms, 5×5×5 k-mesh, bands at 49 k-points): 4.0 min on 32 vCPUs (Intel Xeon).", "Together these used 15 vCPU-hours."]}}